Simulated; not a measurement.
{"film": "amorphous Ga–Zn oxide (Ga:Zn = 5:1)", "defect": "one added H", "series": "Added H atoms in amorphous Ga–Zn oxide (Ga:Zn = 5:1), from site to site", "method": "Plane-wave PAW DFT in our DFT code, at the one k-point (¼, ¼, ¼) and at the film's own fixed lattice. r²SCAN found the structures, with the middle of a smooth cutoff at 330 eV in the searches and then at 540 eV. HSE06, DD-PBE0 and HISS are single points at those structures, at 510 eV. DD-PBE0 has 1/ε∞ = 0.309 of exact exchange, by the film's calculated ε∞, and HISS is a double range-separated hybrid. An even number of electrons was relaxed without spin, and then tested for a lower magnetic state in r²SCAN, but in the hybrids only at saddles with a narrow gap. \"HSE06, relaxed\" is no single point, but has each structure converged again in HSE06. At each charge DFT relaxed starting structures about the site, and for a full shell that stayed there a learned potential proposed more. The lowest form at the site was taken, which needn't be the lowest in the cell. Where hops were searched, it then settled, step by step, into any lower minimum that it reaches with its electrons kept, either over less than 0.2 eV or, if that minimum is no hop away, by a way no higher than its lowest hop. Values are for the settled form unless they say otherwise. H was searched throughout one sphere, of radius 3.5 Å about an O, so its forms lie at different places. At +1 it's a hydroxyl. At −1 it was searched as H⁻ on metal, and separately as a hydroxyl beside two electrons that metals trap within 4.2 Å of the H, and a level takes the lower of those in each method unless it says otherwise. That second search mostly began by drawing two metals together as the O between them made way. It had no learned potential, hops or settling, so how fast its form arises is unknown, and charge 0 wasn't started from it. A hop moves an O or H by over 1.5 Å to another site, or changes what an H is bonded to. It keeps any trapped electrons at every minimum and saddle on its way, and in r²SCAN has a barrier back of at least 0.15 eV. Its barrier is r²SCAN's highest saddle over the start, with no zero-point energy or correction for images. Where it has several, those within 0.1 eV of that one were tested too, and some lower ones, as where its prefactor is large. Its rate adds the waiting time over any of them that lengthens the wait by a quarter or more in some method. An untested one may still be the slowest. A rate is along that one way, and counts no time in any minimum but the start. A hop's end may fall further. A single hop may be undone, so these aren't the activation energies of diffusion. Climbing-image nudged elastic bands (NEBs) ran towards the likeliest neighbouring minima. A saddle was sought at each hump, and any that converged was relaxed down both sides, until saddles, or NEBs with no hump, joined the two ends, or a few rounds had run. The lowest hops found are given, with each sort of end in turn. Rates are from harmonic transition-state theory with quantum modes and no thermal expansion, times Skodje and Truhlar's tunnelling factor for a parabolic barrier. A prefactor is one saddle's rate divided by exp(−barrier/kT), so it includes the zero-point energy, which the barrier leaves out. Every method's rate has r²SCAN's prefactor, in which any other mode within 15 cm⁻¹ of zero counts as 15. The modes are the whole cell's, at the lower cutoff. Structures and charges are r²SCAN's. In, Ga and Zn count as bonded to O within 2.65, 2.35 and 2.5 Å, and to H within 2.45, 2.2 and 2.25. A bond to O is broken or made if it passes that by 0.15 Å on both sides. Coordinates are in Å from the O, the vacant site, the H or the middle of two H.", "film's_making": "The film is modelled by 8 cubic, periodic and stoichiometric cells of 174 atoms, with no surface and no hydrogen of their own. A learned potential cooled each from a melt, at 10 K/ps from 1,900 to 700 K, at no pressure. r²SCAN relaxed the cells to zero pressure, though a cube keeps a shear stress of about 1 GPa, and aged them: it put a vacancy (neutral, and +2) or a proton at each O, or a hydride beside each metal atom, relaxed, undid that and relaxed again, and kept any form that was over 0.04 eV lower with no O–O or metal–metal bond. A wider search can still find lower ones. A sputtered or ALD film isn't made so, and its structure may differ.", "known_errors": "At 34 sites r²SCAN's search was repeated with twice the effort and another seed. Of their 50 lowest barriers, 37 stayed within 0.05 eV. The rest moved by a median of 24%, and three several-fold, mostly as the defect began in another form. At the full cutoff and with opposite finite differences, 12 hops' r²SCAN prefactors moved by 0.08 of a decade (root mean square; 20%), but the harmonic approximation itself wasn't tested. Converged again in cells eight times as large, in r²SCAN at the lower cutoff, 61 barriers moved by 0.10 eV (root mean square; 12% of their mean), and most where the defect rearranges the film widely. Nine more had saddles whose filled level lay over r²SCAN's conduction edge or within 0.3 eV of it, and at least four of those ionised. Even with their electrons kept at the defect, the nine fell by 25% on average (17% in HSE06 at those structures), and two by over 75%. At the same structures, 31 r²SCAN barriers differed in VASP by 0.05 eV (root mean square; 6%). Against the RPA at the same structures, 36 barriers of defects with H were on average 12% lower in r²SCAN, and 7 to 8% in HSE06 and DD-PBE0, while HISS's scattered by 12%. For 24 of bare vacancies, the root mean square difference was 5% in HSE06 and DD-PBE0, 10% in r²SCAN and 14% in HISS. ", "lab_check": "We found no measurement of single hops in a film, or of H⁻'s, so only H⁺'s long-range diffusion was tested. For H⁺ in crystalline In₂O₃, HSE06's diffusivity at 450 °C was 6 times the measured one, within our bar of 30 times, but its activation energy was 44% (0.21 eV) too high, which misses our bar of 25%. In amorphous InGaZnO₄, HSE06's diffusivity (a geometric mean of eight cells) was off from four measured ones by a factor of 12 (from the logarithms' root mean square), within the bar of 30, being about 12 times too low at 100 °C and 19 times too high at 400. Its activation energy was 54% (0.44 eV) over the slope through those four, which misses the bar of 25%, and the other methods' were 46 to 68% over. The search was widened after the first comparison, in which HSE06 had a factor of 14 and 61%. The four are from one study, by way of a later paper's figure, of films rich in H whose ratio we took to be 1:1:1, and don't lie on one line: deuterium's slope up to 200 °C is 0.89 eV, and H's from 300 °C is 1.29. In crystalline ZnO, where we set no bar as measured slopes disagree, HSE06's diffusivity at 300 °C was about 85 times two measured ones, which traps may lower. Models of films' anneals and transistors' drift that were built on like calculations have missed their tests against measurements.", "cell": {"atoms": "Ga60 Zn12 O102", "side_Å": 12.89, "film's_density_g/cm³": 5.2}, "site": "cell 2, site 115, an O that was chosen at random, apart from its cell's others", "charges": [{"charge": "+1", "start": {"hydrogen_is": "a hydroxyl", "hydrogen": [{"nearest_O_Å": 0.979, "next_O_Å": 1.9, "between_those_O_Å": 2.88, "nearest_O's_metals": "Ga at 1.82 Å (4 O), Ga at 1.97 Å (6 O)", "Bader_charge_e": 0.61}]}, "search": "16 relaxations at neighbouring places, 38 NEBs and 42 saddles", "hops": [{"hop": "the proton moves to another O", "saddles_on_the_way": 2, "H_moves_Å": [3.78], "film's_change": {"furthest_move": "Ga by 0.56 Å", "move_over_0.5_Å": "1 Ga and 1 Zn", "bonds_broken": "2 Ga–O", "bonds_made": "1 Ga–O and 1 Zn–O"}, "saddle": {"its_unstable_mode_moves_most": "H", "hydrogen": [{"nearest_O_Å": 0.98, "next_O_Å": 1.78, "between_those_O_Å": 2.6, "nearest_O's_metals": "Ga at 1.83 Å (4 O), Zn at 1.99 Å (4 O)", "Bader_charge_e": 0.62}], "atoms_within_3.5_Å_of_the_moving_H_xyz": "H 0.00 0.00 0.00; O -0.95 0.13 -0.19; O 1.11 0.12 1.39; Zn -1.58 -1.31 1.02; Ga 1.37 1.78 0.56; Ga -1.65 1.08 -1.59; O 1.33 -1.60 -1.79; O -0.18 2.45 1.54; O 2.80 0.72 -0.35; O -0.46 -2.83 0.87; O 0.83 2.87 -0.91; Ga 0.55 0.23 3.08; Ga 2.81 -1.24 -0.68; Ga -1.99 2.30 1.11; O -0.65 -1.29 3.00; O -0.57 1.72 -2.97", "imaginary_wavenumber_cm⁻¹": 180}, "end": {"hydrogen_is": "a hydroxyl", "hydrogen": [{"nearest_O_Å": 0.996, "next_O_Å": 1.8, "between_those_O_Å": 2.79, "nearest_O's_metals": "Ga at 1.86 Å (4 O), Zn at 2.08 Å (4 O)", "Bader_charge_e": 0.64}]}, "end_over_the_start_eV": {"r²SCAN": 0.06, "HSE06": 0.16, "DD-PBE0": 0.23, "HISS": 0.35}, "barrier_eV": {"r²SCAN": 0.44, "HSE06": 0.46, "DD-PBE0": 0.47, "HISS": 0.5, "HSE06, relaxed": 0.45}, "barrier's_range_across_methods": {"eV": 0.07, "percent_of_their_mean": 14}, "zero-point_change_eV": -0.04, "rates": {"100 °C": {"prefactor_THz": 16.0, "log10_of_the_rate_per_second": {"r²SCAN": 7.3, "HSE06": 7.0, "DD-PBE0": 6.8, "HISS": 6.4, "HSE06, relaxed": 7.1}, "range_in_decades": 0.9, "H's_rate_over_D's": 1.4}, "250 °C": {"prefactor_THz": 13.0, "log10_of_the_rate_per_second": {"r²SCAN": 8.9, "HSE06": 8.7, "DD-PBE0": 8.6, "HISS": 8.3, "HSE06, relaxed": 8.7}, "range_in_decades": 0.6, "H's_rate_over_D's": 1.3}, "400 °C": {"prefactor_THz": 12.0, "log10_of_the_rate_per_second": {"r²SCAN": 9.8, "HSE06": 9.6, "DD-PBE0": 9.5, "HISS": 9.3, "HSE06, relaxed": 9.7}, "range_in_decades": 0.5, "H's_rate_over_D's": 1.2}}, "notes": ["At the end, relaxing in HSE06 led to another structure, with a move of 0.8 Å, so that has no value."]}, {"hop": "the proton moves to another O", "saddles_on_the_way": 3, "H_moves_Å": [1.31], "film's_change": {"furthest_move": "O by 1.14 Å", "move_over_0.5_Å": "10 O, 1 Ga and 2 Zn", "bonds_broken": "7 Ga–O and 1 Zn–O", "bonds_made": "9 Ga–O and 3 Zn–O"}, "saddle": {"its_unstable_mode_moves_most": "Ga", "hydrogen": [{"nearest_O_Å": 1.016, "next_O_Å": 1.65, "between_those_O_Å": 2.66, "nearest_O's_metals": "Ga at 1.87 Å (4 O), Ga at 1.91 Å (4 O)", "Bader_charge_e": 0.63}], "moving_O's_metals": "Ga at 1.90 Å (5 O), Ga at 2.10 Å (6 O), Ga at 2.12 Å (5 O)", "atoms_within_3.5_Å_of_the_moving_O_xyz": "O 0.00 0.00 0.00; H 1.61 0.32 0.19; Ga -1.05 0.56 1.48; Ga -0.51 1.65 -1.20; Ga 0.80 -1.67 1.03; Ga 0.53 -1.13 -2.09; O 0.37 -0.43 2.39; O 0.62 0.66 -2.36; O 1.16 -2.23 -0.77; O 2.61 0.48 0.17; O -2.33 -0.84 1.30; O -1.66 2.23 0.27; O -2.38 0.70 -1.59; O 1.02 2.79 -0.37; Zn -3.05 -0.96 -0.61", "imaginary_wavenumber_cm⁻¹": 92}, "end": {"hydrogen_is": "a hydroxyl", "hydrogen": [{"nearest_O_Å": 0.982, "next_O_Å": 1.98, "between_those_O_Å": 2.9, "nearest_O's_metals": "Ga at 1.88 Å (4 O), Ga at 1.96 Å (4 O)", "Bader_charge_e": 0.62}]}, "end_over_the_start_eV": {"r²SCAN": 0.61, "HSE06": 0.67, "DD-PBE0": 0.72, "HISS": 0.87, "HSE06, relaxed": 0.67}, "barrier_eV": {"r²SCAN": 0.79, "HSE06": 0.87, "DD-PBE0": 0.94, "HISS": 1.11, "HSE06, relaxed": 0.87}, "barrier's_range_across_methods": {"eV": 0.32, "percent_of_their_mean": 35}, "zero-point_change_eV": -0.09, "rates": {"100 °C": {"prefactor_THz": 40.0, "log10_of_the_rate_per_second": {"r²SCAN": 2.9, "HSE06": 1.9, "DD-PBE0": 0.9, "HISS": -1.3, "HSE06, relaxed": 1.8}, "range_in_decades": 4.3, "H's_rate_over_D's": 1.3}, "250 °C": {"prefactor_THz": 21.0, "log10_of_the_rate_per_second": {"r²SCAN": 5.7, "HSE06": 5.0, "DD-PBE0": 4.3, "HISS": 2.7, "HSE06, relaxed": 4.9}, "range_in_decades": 3.1, "H's_rate_over_D's": 1.2}, "400 °C": {"prefactor_THz": 16.0, "log10_of_the_rate_per_second": {"r²SCAN": 7.3, "HSE06": 6.7, "DD-PBE0": 6.2, "HISS": 4.9, "HSE06, relaxed": 6.7}, "range_in_decades": 2.4, "H's_rate_over_D's": 1.2}}}, {"hop": "the proton moves to another O", "saddles_on_the_way": 2, "H_moves_Å": [3.33], "film's_change": {"furthest_move": "O by 1.07 Å", "move_over_0.5_Å": "6 O, 3 Zn and 2 Ga", "bonds_broken": "6 Ga–O and 2 Zn–O", "bonds_made": "6 Ga–O and 2 Zn–O"}, "saddle": {"its_unstable_mode_moves_most": "H", "hydrogen": [{"nearest_O_Å": 0.97, "next_O_Å": 2.14, "between_those_O_Å": 3.01, "nearest_O's_metals": "Ga at 1.89 Å (4 O), Ga at 1.90 Å (4 O)", "Bader_charge_e": 0.58}], "atoms_within_3.5_Å_of_the_moving_H_xyz": "H 0.00 0.00 0.00; O 0.77 0.57 -0.13; O -2.12 -0.25 0.10; Ga 0.79 1.59 1.46; Ga -1.26 -1.26 -1.49; Ga 2.39 -0.34 -0.54; O -0.64 -2.41 -0.08; O -0.96 1.78 1.98; Ga -1.62 -1.88 1.41; O -1.35 0.42 -2.49; Ga -2.27 1.69 0.65; O 2.29 -1.71 0.61; O -1.20 2.68 -0.49; O 0.99 0.38 2.83; O 0.08 -2.05 -2.53; O -1.96 -0.69 2.80", "imaginary_wavenumber_cm⁻¹": 197}, "end": {"hydrogen_is": "a hydroxyl", "hydrogen": [{"nearest_O_Å": 0.971, "next_O_Å": 2.23, "between_those_O_Å": 2.83, "nearest_O's_metals": "Ga at 1.90 Å (4 O), Ga at 1.91 Å (4 O)", "Bader_charge_e": 0.62}]}, "end_over_the_start_eV": {"r²SCAN": 0.58, "HSE06": 0.66, "DD-PBE0": 0.74, "HISS": 0.91, "HSE06, relaxed": 0.66}, "barrier_eV": {"r²SCAN": 0.95, "HSE06": 1.03, "DD-PBE0": 1.11, "HISS": 1.29, "HSE06, relaxed": 1.03}, "barrier's_range_across_methods": {"eV": 0.35, "percent_of_their_mean": 32}, "zero-point_change_eV": -0.07, "rates": {"100 °C": {"prefactor_THz": 20.0, "log10_of_the_rate_per_second": {"r²SCAN": 0.5, "HSE06": -0.6, "DD-PBE0": -1.7, "HISS": -4.2, "HSE06, relaxed": -0.6}, "range_in_decades": 4.7, "H's_rate_over_D's": 1.3}, "250 °C": {"prefactor_THz": 13.0, "log10_of_the_rate_per_second": {"r²SCAN": 4.0, "HSE06": 3.2, "DD-PBE0": 2.4, "HISS": 0.7, "HSE06, relaxed": 3.2}, "range_in_decades": 3.3, "H's_rate_over_D's": 1.2}, "400 °C": {"prefactor_THz": 11.0, "log10_of_the_rate_per_second": {"r²SCAN": 6.0, "HSE06": 5.3, "DD-PBE0": 4.7, "HISS": 3.4, "HSE06, relaxed": 5.3}, "range_in_decades": 2.6, "H's_rate_over_D's": 1.2}}}]}, {"charge": "−1", "start": {"hydrogen_is": "H on metal", "hydrogen": [{"nearest_O_Å": 2.408, "its_metals": "Ga at 1.54 Å (3 O), Ga at 1.81 Å (5 O)", "Bader_charge_e": -0.43}]}, "search": "22 relaxations at neighbouring places, 15 NEBs and 22 saddles", "hops": [{"hop": "H moves among the metals", "saddles_on_the_way": 1, "H_moves_Å": [2.29], "film's_change": {"furthest_move": "O by 1.01 Å", "move_over_0.5_Å": "3 O", "bonds_broken": "1 Ga–O", "bonds_made": "1 Ga–O"}, "saddle": {"its_unstable_mode_moves_most": "H", "hydrogen": [{"nearest_O_Å": 2.033, "its_metals": "Ga at 1.52 Å (4 O)", "Bader_charge_e": -0.38}], "atoms_within_3.5_Å_of_the_moving_H_xyz": "H 0.00 0.00 0.00; Ga 0.70 -0.78 1.10; O -0.20 1.91 -0.68; Ga 1.12 1.03 -1.70; O -0.23 -0.29 -2.36; Zn -1.03 -1.76 -1.37; O 1.36 -1.99 -0.52; O 0.45 0.65 2.45; O -0.41 -2.30 1.38; Ga -2.03 1.64 -0.84; O -2.80 0.45 0.36; O 2.27 -1.42 1.88; O 2.64 1.89 -0.70; O 2.61 -0.13 -2.32", "imaginary_wavenumber_cm⁻¹": 222}, "end": {"hydrogen_is": "H on metal", "hydrogen": [{"nearest_O_Å": 2.418, "its_metals": "Ga at 1.69 Å (4 O), Zn at 1.74 Å (3 O)", "Bader_charge_e": -0.46}]}, "end_over_the_start_eV": {"r²SCAN": -0.05, "HSE06": -0.11, "DD-PBE0": -0.16, "HISS": -0.22, "HSE06, relaxed": -0.1}, "barrier_eV": {"r²SCAN": 0.35, "HSE06": 0.27, "DD-PBE0": 0.23, "HISS": 0.17, "HSE06, relaxed": 0.28}, "barrier's_range_across_methods": {"eV": 0.18, "percent_of_their_mean": 70}, "zero-point_change_eV": 0.01, "rates": {"100 °C": {"prefactor_THz": 1.3, "log10_of_the_rate_per_second": {"r²SCAN": 7.4, "HSE06": 8.4, "DD-PBE0": 9.1, "HISS": 9.8, "HSE06, relaxed": 8.3}, "range_in_decades": 2.4, "H's_rate_over_D's": 1.3}, "250 °C": {"prefactor_THz": 1.5, "log10_of_the_rate_per_second": {"r²SCAN": 8.8, "HSE06": 9.5, "DD-PBE0": 10.0, "HISS": 10.5, "HSE06, relaxed": 9.5}, "range_in_decades": 1.7, "H's_rate_over_D's": 1.2}, "400 °C": {"prefactor_THz": 1.5, "log10_of_the_rate_per_second": {"r²SCAN": 9.5, "HSE06": 10.1, "DD-PBE0": 10.5, "HISS": 10.9, "HSE06, relaxed": 10.1}, "range_in_decades": 1.4, "H's_rate_over_D's": 1.2}}}, {"hop": "from H on metal to a hydroxyl", "saddles_on_the_way": 2, "H_moves_Å": [1.71], "film's_change": {"furthest_move": "O by 0.80 Å", "move_over_0.5_Å": "1 O", "bonds_broken": "2 Ga–O", "bonds_made": "1 Ga–O"}, "saddle": {"its_unstable_mode_moves_most": "H", "hydrogen": [{"nearest_O_Å": 1.345, "next_O_Å": 2.41, "between_those_O_Å": 2.97, "nearest_O's_metals": "Ga at 1.85 Å (4 O), Ga at 1.97 Å (5 O)", "its_metals": "Ga at 1.67 Å (3 O), Ga at 2.11 Å (5 O)", "Bader_charge_e": -0.01}], "atoms_within_3.5_Å_of_the_moving_H_xyz": "H 0.00 0.00 0.00; O 0.18 -1.30 -0.30; Ga -0.37 0.55 1.53; Ga -0.05 1.83 -1.05; O -1.53 0.65 -1.74; Ga 1.22 -1.09 -1.82; O -1.65 -1.06 1.49; O 1.47 0.77 -1.86; O 1.07 -0.45 2.29; Zn -2.33 -0.83 -0.77; Ga 1.60 -1.79 0.98; O -1.38 2.70 0.04; O 1.51 2.90 -0.25; O 2.50 -2.01 -0.75; Ga -1.15 -2.98 0.98; O 3.26 0.64 0.62; O -0.75 1.74 2.90; O -2.14 -2.69 -0.61", "imaginary_wavenumber_cm⁻¹": 1152}, "end": {"hydrogen_is": "a hydroxyl", "hydrogen": [{"nearest_O_Å": 0.976, "next_O_Å": 2.2, "between_those_O_Å": 2.61, "nearest_O's_metals": "Ga at 1.91 Å (4 O), Ga at 2.03 Å (5 O)", "Bader_charge_e": 0.53}], "trapped_electrons": {"of_the_highest_filled_level": "Ga with 3 O has 28% (and gains 0.92 e), Ga with 5 O has 9% (and gains 0.21 e)", "closest_of_those_metals": "Ga–Ga at 2.63 Å, against 3.05 in the perfect film"}}, "end_over_the_start_eV": {"r²SCAN": 0.66, "HSE06": 0.63, "DD-PBE0": 0.7, "HISS": 0.84, "HSE06, relaxed": 0.62}, "barrier_eV": {"r²SCAN": 1.09, "HSE06": 1.13, "DD-PBE0": 1.21, "HISS": 1.35, "HSE06, relaxed": 1.13}, "barrier's_range_across_methods": {"eV": 0.25, "percent_of_their_mean": 21}, "zero-point_change_eV": -0.09, "rates": {"100 °C": {"prefactor_THz": 440.0, "log10_of_the_rate_per_second": {"r²SCAN": -0.1, "HSE06": -0.6, "DD-PBE0": -1.7, "HISS": -3.6, "HSE06, relaxed": -0.7}, "range_in_decades": 3.4, "H's_rate_over_D's": 3.3}, "250 °C": {"prefactor_THz": 160.0, "log10_of_the_rate_per_second": {"r²SCAN": 3.6, "HSE06": 3.3, "DD-PBE0": 2.6, "HISS": 1.2, "HSE06, relaxed": 3.3}, "range_in_decades": 2.4, "H's_rate_over_D's": 2.1}, "400 °C": {"prefactor_THz": 100.0, "log10_of_the_rate_per_second": {"r²SCAN": 5.8, "HSE06": 5.5, "DD-PBE0": 5.0, "HISS": 3.9, "HSE06, relaxed": 5.5}, "range_in_decades": 1.9, "H's_rate_over_D's": 1.8}}}]}], "note_on_the_runs": "A run of rough relaxations has up to four, with the time of all and the steps of the longest.", "run_times": ["rough r²SCAN relaxations of a search, in our DFT code, 10 runs (175 atoms): 321 to 3,127 s each on 4 vCPUs (AMD EPYC, Intel Xeon).", "rough r²SCAN bands, with their saddles and descents, in our DFT code, 53 runs (175 atoms): 209 to 9,574 s each on 4 vCPUs (AMD EPYC, Intel Xeon).", "r²SCAN saddle search and single point, in our DFT code, 5 runs (175 atoms): 181 to 573 s each on 8 vCPUs (AMD EPYC, Intel Xeon).", "single points in HSE06, DD-PBE0, HISS, with the search for lower states, in our DFT code, 10 runs (175 atoms): 38 to 52 s each on one H100.", "HSE06 saddle search and single point, in our DFT code, 5 runs (175 atoms): 26 to 31 s each on one H100.", "r²SCAN relaxation and single point, in our DFT code, 5 runs (175 atoms): 227 to 484 s each on 8 vCPUs (AMD EPYC, Intel Xeon).", "HSE06 relaxation and single point, in our DFT code, 5 runs (175 atoms): 21 to 29 s each on one H100.", "the whole cell's rough r²SCAN force constants, by finite differences, in our DFT code (175 atoms): 10,742 s on 4 vCPUs (AMD EPYC).", "the whole cell's rough r²SCAN force constants, by finite differences, in our DFT code, 7 runs (175 atoms): 169 to 238 s each on one H100.", "single points in r²SCAN, HSE06, DD-PBE0, HISS, with the search for lower states, in our DFT code, 2 runs (175 atoms): 57 to 61 s each on one H100."]}